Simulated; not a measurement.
{"formula": "MoB", "space_group": "Cmcm", "property": "phonon-limited electrical resistivity", "method": {"name": "Harmonic phonons and their coupling to the electrons by linear response in r²SCAN, without spin–orbit coupling, and then the Boltzmann equation, whose result our own script scales to the converged plasma energy", "program": "dft", "known_error": "In our tests it gave 0.35 to 1.6 times the measured resistivities of 37 compounds, and typically 0.85 times."}, "notes": ["The mesh of phonons stands for a supercell 13 Å wide. The electrons' smearing of 0.4 eV, with which the phonons were calculated, can hide a weak charge-density wave. For the sums over the Fermi surface, the phonons and their coupling were interpolated onto a much denser mesh.", "The resistivity that is given without an axis is the inverse of the conductivity's mean over directions, the mean free path is a mean too, and the plasma energy a root mean square.", "In our tests on 20 superconductors, λ in r²SCAN was typically 1.5 times the value inferred from experiment.", "The remaining notes are on the crystal's structure and ground state.", "A real form can lie above another if it is made at high pressure or temperature. DFT can also misrank two forms, as r²SCAN puts rutile above anatase, and hcp Co above bcc."], "caution": "Some of these results are doubtful; see the notes after them.", "structure": {"cell": {"a": 3.147, "b": 8.493, "c": 3.083}, "sites": [["Mo", "4c", 0, 0.1444, 0.25], ["B", "4c", 0, 0.4402, 0.25]], "relaxed_in": "r²SCAN", "starting_structure": "a calculated one from the Materials Project"}, "values": {"resistivity_300K_microohm_cm": 13, "resistivity_by_axis_300K_microohm_cm": {"a": 16, "b": 12, "c": 11}, "resistivity_rise_300K_percent_per_K": 0.42, "resistivity_77K_microohm_cm": 1.1, "resistivity_of_8nm_wire_along_best_of_three_axes_300K_microohm_cm": 18, "current_weighted_mean_free_path_300K_nm": 6.5, "drude_lifetime_300K_fs": 8.2, "electronic_thermal_conductivity_by_wiedemann_franz_300K_W_per_m_K": 58, "plasma_energy_eV": 6.9, "plasma_energy_by_axis_eV": {"a": 6.1, "b": 6.8, "c": 7.7}, "root_mean_square_fermi_speed_1e6_m_per_s": 0.66, "states_of_both_spins_at_fermi_level_per_eV_per_atom": 0.43, "electron_phonon_coupling_lambda": 0.57, "transport_electron_phonon_coupling": 0.6, "phonon_energy_below_which_half_of_the_transport_coupling_lies_meV": 26, "phonon_energy_below_which_half_of_the_resistivity_at_77K_lies_meV": 24}, "measured": ["Measured: resistivity 25 μΩ cm (β, rhombic).", "Measured: resistivity 25 μΩ cm (β, 298 K)."], "ground_state": {"method": "r²SCAN", "program": "dft", "energy_above_hull_meV_per_atom": 12, "magnetic_order": "none"}, "notes_on_the_results": {"notes": ["In μΩ cm, the resistivity is 1207 times the transport coupling, λ_tr, over the square of the plasma energy in eV, times 0.85 for how fully 300 K excites the phonons, and times 0.97 for the rest: the current favours the states that scatter least, and the bands change within kT of the Fermi level. The rise with temperature and the value at 77 K are by Ziman's formula, which at 77 K lay 10 to 80% above the full Boltzmann equation in our tests.", "The wire is a square one along c, the best of three directions at right angles, whose walls scatter every electron diffusely. Wires in other directions may differ: in our two tests on cubic metals, they gave up to 7% more in NiAl, and about twice as much in ReO₃.", "The mean free path isn't scaled to the converged plasma energy, and its convergence with the mesh for the Fermi surface wasn't checked. With an eighth of the points on the mesh for the Fermi surface, the resistivity comes out within 1%, and the wire's differs by 1%. The full mesh's density of states is within 3% of the converged one. The phonons' own mesh wasn't refined. At q = (0, 0, 0.5), q = (0, 1, 0.5) and q = (0.5, 0.5, 0) in the reciprocal axes of the cell that is given, where a distortion would double the primitive cell, the phonons are merely interpolated, so an instability there could be missed.", "The remaining notes are on the crystal's structure and ground state.", "The crystal lies 12 meV per atom above another structure of this formula, a measured one (COD 9008953) in space group I4_1/amd."]}, "run_times": {"this_property": ["r²SCAN single point (4 atoms, 200 k-points): 5 s on 4 vCPUs (AMD EPYC).", "r²SCAN relaxation (4 atoms, 864 k-points, 4 steps): 9 s on 4 vCPUs (AMD EPYC).", "r²SCAN relaxation (4 atoms, 5,400 k-points, 5 steps): 12 s on 16 vCPUs (AMD EPYC).", "r²SCAN DFPT electron–phonon coupling with its ground state, Boltzmann resistivity and Eliashberg equations (4 atoms, 972 k-points, 36-point q-mesh, 18,432-point fine k- and q-mesh): 24 min on 60 vCPUs (Intel Xeon).", "Together these used 24 vCPU-hours."]}}